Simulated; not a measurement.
{"material": "amorphous Si₇₅Al₂₅ oxynitride with 13% N", "family": "silicate glasses and oxynitrides", "design": {"base": "Si", "second": "Al", "second_percent": 25, "third": null, "third_percent": 0, "fourth": null, "fourth_percent": 0, "nitrogen": 13}, "nominal_atomic_percent": {"Al": 9.06, "N": 8.29, "O": 55.48, "Si": 27.17}, "method": "One cell of this glass, which learned potentials quenched from the melt and DFT then relaxed. One cell's values scatter about the glass's. Springs kept the hot anions from pairing. So fast a quench leaves more disorder than a real glass has, and the composition may really crystallise or unmix. VASP then calculated the cells in r²SCAN+rVV10 at one k-point, without spin. A cell counts as relaxed if no force is over 0.15 eV/Å. A learned potential proposes how the ions follow a strain or a field, and directions in which it slides are pinned. That can leave one cell's modulus a fifth too high. The moduli are Voigt's averages, an upper bound. Neighbours are counted within 1.32 times the cation's usual distance to its three nearest anions, and their means are over the cations. The mean bond length averages each kind of bond's median. The formation energy is from the elements' crystals and molecules, whose runs had their own cutoff and k-meshes, with no correction. The electrons' responses are plain r²SCAN's. The spectrum is of independent electrons on a finer mesh, with the empty bands raised by HSE06's shift. Tauc's line is fitted where α is 30,000 to 200,000 per cm, and no gap is given where it ends well below the cells' lowest transitions. The index is at 633 nm, from ε∞ in a finite field, with that spectrum's dispersion.", "check_against_measurements": {"summary": "Against measurements on dense films and bulk glasses of oxides and oxynitrides, this method's mean error, and its root-mean-square error in a change, were: density 1% low and 5% (45 cases); Young's modulus 18% low and 21% (29 cases); index 1% high and 3% (34 cases); dielectric constant κ 3% low and 37% (76 cases); Tauc gap 13% low and 23% (31 cases, and 1 with no value). Over amorphous materials of all sorts, they were 1% high and 2% for 50 bond lengths, and 1% high and 13% for 53 coordination numbers. No formation energy or thermal conductivity was compared.", "properties": {"density": {"bar": "met", "least_change_taken_as_resolved": "12%"}, "Young's modulus": {"bar": "missed, with an error in a change of 21% (23% among films), against a bar of 11% and 64% for predicting no change", "least_change_taken_as_resolved": "26%"}, "refractive index": {"bar": "missed, with an error in a change of 4.1% among films, against a bar of 3.5% and 19% for predicting no change", "least_change_taken_as_resolved": "7%"}, "dielectric constant κ": {"bar": "missed, with an error in a change of 37% (45% among films), against a bar of 15% and 90% for predicting no change", "least_change_taken_as_resolved": "45%"}, "Tauc gap": {"bar": "missed, with an error in a change of 23%, against a bar of 9% and 39% for predicting no change", "least_change_taken_as_resolved": "26%"}, "mean bond length": {"bar": "missed, with an error in a change of 2.7% among films, against a bar of 2% and 22% for predicting no change", "least_change_taken_as_resolved": "4%"}, "mean coordination number": {"bar": "missed, with an error in a change of 13% (15% among films), against a bar of 10% and 69% for predicting no change", "least_change_taken_as_resolved": "17%"}}}, "atoms_in_the_cell": {"Al": 10, "N": 8, "O": 57, "Si": 27}, "density_g_per_cm3": 2.504, "youngs_modulus_gpa": 99.195, "mean_coordination": 4.0, "mean_bond_length_angstrom": 1.676, "formation_energy_ev_per_atom": -2.722, "static_dielectric_constant": 5.065, "refractive_index": 1.577, "tauc_gap_ev": 6.089, "bulk_modulus_gpa": 60.193, "shear_modulus_gpa": 40.476, "electronic_dielectric_constant": 2.451, "hse06_gap_between_levels_at_gamma_ev": 4.922, "failures": [], "structure_from_the_learned_potential": {"cubic_cell_side_angstrom": 11.11, "positions_angstrom": {"Al": [[1.965, 2.457, 5.961], [10.148, 4.018, 1.912], [5.565, 8.467, 5.45], [1.284, 4.955, 4.199], [5.512, 10.738, 9.447], [7.42, 0.823, 0.985], [4.806, 2.697, 7.393], [9.681, 5.752, 6.106], [4.432, 0.638, 1.127], [4.12, 6.915, 3.686]], "N": [[4.649, 9.108, 9.552], [0.115, 7.944, 3.326], [0.294, 9.006, 8.361], [3.808, 9.944, 1.186], [5.964, 0.689, 11.0], [3.982, 2.279, 0.293], [4.844, 0.344, 3.021], [7.291, 0.384, 4.848]], "O": [[8.495, 4.146, 2.356], [5.912, 2.268, 6.144], [3.383, 7.488, 11.011], [1.171, 8.484, 5.828], [3.313, 1.729, 7.016], [1.953, 1.158, 2.905], [6.382, 4.525, 3.905], [1.719, 3.238, 1.381], [8.984, 9.333, 4.031], [10.724, 2.55, 2.63], [0.071, 10.617, 3.886], [2.114, 3.63, 4.734], [0.125, 5.229, 2.825], [9.955, 7.126, 7.097], [9.908, 6.949, 1.2], [6.604, 5.125, 6.659], [9.025, 1.036, 0.514], [2.362, 6.585, 4.257], [3.1, 4.908, 0.014], [4.273, 4.36, 7.407], [1.731, 3.003, 9.9], [8.124, 2.882, 4.721], [6.864, 2.057, 2.597], [8.031, 5.69, 10.833], [1.303, 0.69, 8.775], [2.603, 9.992, 3.803], [10.132, 9.913, 1.64], [8.32, 6.023, 5.007], [5.515, 2.452, 8.94], [8.389, 1.941, 7.102], [3.985, 0.42, 9.039], [4.65, 9.111, 6.726], [9.691, 4.253, 6.946], [0.53, 0.901, 0.8], [8.192, 3.761, 9.047], [1.495, 6.691, 1.295], [2.731, 7.791, 7.944], [4.696, 8.679, 3.763], [1.099, 2.996, 7.338], [10.173, 6.852, 9.726], [8.613, 8.69, 8.618], [7.209, 8.995, 5.999], [6.579, 3.385, 11.11], [10.299, 2.392, 8.898], [3.992, 6.229, 2.145], [10.495, 10.503, 10.251], [1.506, 0.887, 5.439], [2.034, 9.733, 10.307], [5.147, 6.942, 7.768], [7.314, 10.741, 2.251], [9.009, 10.381, 6.609], [6.805, 10.58, 8.28], [5.556, 6.727, 4.862], [10.364, 4.614, 0.271], [0.227, 5.986, 5.255], [6.013, 5.174, 9.297], [2.398, 10.23, 7.248]], "Si": [[7.416, 1.886, 5.807], [3.012, 6.278, 0.86], [6.79, 5.553, 5.111], [0.118, 6.743, 2.091], [10.364, 9.448, 3.167], [9.161, 3.118, 7.942], [7.228, 4.494, 10.088], [3.982, 9.986, 2.907], [4.309, 8.282, 8.099], [9.614, 5.987, 10.99], [0.781, 2.4, 8.763], [0.935, 1.959, 1.966], [7.486, 3.443, 3.339], [1.559, 0.104, 4.076], [0.748, 10.212, 9.485], [0.948, 7.395, 4.716], [10.05, 7.887, 8.477], [2.682, 3.343, 0.08], [3.49, 9.085, 10.833], [2.857, 0.464, 7.966], [7.893, 9.683, 7.594], [1.638, 8.804, 7.338], [5.447, 5.371, 7.806], [10.272, 0.059, 0.601], [8.232, 10.128, 5.194], [6.495, 0.529, 3.31], [5.457, 2.311, 10.525]]}}, "structure_relaxed_by_dft": {"cubic_cell_side_angstrom": 11.082, "positions_angstrom": {"Al": [[1.965, 2.447, 5.946], [10.12, 3.998, 1.899], [5.546, 8.434, 5.453], [1.282, 4.934, 4.181], [5.507, 10.721, 9.426], [7.405, 0.836, 1.006], [4.797, 2.699, 7.362], [9.661, 5.738, 6.08], [4.423, 0.633, 1.133], [4.116, 6.887, 3.672]], "N": [[4.648, 9.091, 9.534], [0.125, 7.923, 3.307], [0.287, 8.983, 8.336], [3.792, 9.915, 1.192], [5.955, 0.689, 10.978], [3.969, 2.267, 0.299], [4.828, 0.339, 3.025], [7.284, 0.376, 4.841]], "O": [[8.47, 4.14, 2.34], [5.889, 2.265, 6.105], [3.359, 7.469, 10.958], [1.176, 8.457, 5.812], [3.313, 1.725, 6.993], [1.953, 1.151, 2.921], [6.347, 4.492, 3.893], [1.716, 3.24, 1.398], [8.955, 9.29, 4.021], [10.689, 2.534, 2.639], [0.057, 10.589, 3.885], [2.113, 3.601, 4.704], [0.116, 5.205, 2.815], [9.918, 7.118, 7.061], [9.877, 6.933, 1.191], [6.601, 5.098, 6.642], [9.01, 1.063, 0.539], [2.362, 6.559, 4.233], [3.105, 4.89, 11.076], [4.256, 4.362, 7.378], [1.717, 2.99, 9.892], [8.112, 2.87, 4.7], [6.853, 2.038, 2.578], [7.999, 5.7, 10.805], [1.295, 0.694, 8.752], [2.591, 9.953, 3.815], [10.107, 9.884, 1.628], [8.304, 6.005, 4.975], [5.501, 2.459, 8.912], [8.357, 1.932, 7.095], [3.975, 0.425, 9.031], [4.637, 9.129, 6.708], [9.666, 4.239, 6.92], [0.546, 0.896, 0.808], [8.161, 3.776, 9.021], [1.491, 6.65, 1.277], [2.736, 7.767, 7.925], [4.683, 8.647, 3.771], [1.111, 2.996, 7.326], [10.162, 6.822, 9.69], [8.582, 8.658, 8.616], [7.194, 8.96, 6.001], [6.553, 3.391, 0.002], [10.264, 2.383, 8.879], [3.989, 6.217, 2.126], [10.461, 10.496, 10.217], [1.483, 0.874, 5.454], [2.029, 9.722, 10.277], [5.164, 6.955, 7.692], [7.295, 10.699, 2.248], [9.003, 10.35, 6.602], [6.792, 10.57, 8.254], [5.545, 6.7, 4.848], [10.327, 4.592, 0.26], [0.227, 5.961, 5.237], [5.978, 5.193, 9.273], [2.391, 10.206, 7.24]], "Si": [[7.4, 1.877, 5.79], [3.011, 6.258, 0.839], [6.777, 5.527, 5.089], [0.117, 6.719, 2.078], [10.333, 9.415, 3.155], [9.128, 3.117, 7.924], [7.193, 4.505, 10.064], [3.968, 9.954, 2.912], [4.308, 8.28, 8.076], [9.587, 5.975, 10.954], [0.774, 2.401, 8.746], [0.938, 1.954, 1.981], [7.463, 3.427, 3.319], [1.548, 0.094, 4.087], [0.74, 10.192, 9.455], [0.948, 7.372, 4.699], [10.024, 7.864, 8.45], [2.676, 3.331, 0.092], [3.48, 9.065, 10.806], [2.851, 0.469, 7.951], [7.879, 9.656, 7.584], [1.635, 8.778, 7.321], [5.434, 5.375, 7.772], [10.249, 0.068, 0.602], [8.222, 10.092, 5.189], [6.473, 0.51, 3.313], [5.441, 2.305, 10.498]]}}, "run_times": ["melt and quench on the learned potential PET-MAD-S 1.6 (with VASP's single points, to correct its pressure), 6 runs (97 to 102 atoms): 6,839 to 7,960 s each on 4 vCPUs (AMD EPYC).", "r²SCAN+rVV10 relaxation in VASP, 6 runs (97 to 102 atoms): 303 to 1,054 s each on 16 vCPUs (AMD EPYC, Intel Xeon).", "r²SCAN response to a field in VASP, 4 runs (97 to 102 atoms): 682 to 2,407 s each on 16 vCPUs (AMD EPYC, Intel Xeon).", "r²SCAN response to a field in VASP (again, by damped steps, as the Born charges had missed their sum rule), 2 runs (102 atoms): 2,057 to 2,162 s each on 16 vCPUs (AMD EPYC).", "r²SCAN+rVV10 force constants in VASP, 4 runs (97 to 102 atoms): 551 to 771 s each on 16 vCPUs (AMD EPYC, Intel Xeon).", "r²SCAN+rVV10 elastic constants in VASP, 6 runs (97 to 102 atoms): 564 to 1,145 s each on 16 vCPUs (AMD EPYC, Intel Xeon).", "HSE06 levels in VASP, 4 runs (97 to 102 atoms): 154 to 241 s each on 16 vCPUs (AMD EPYC).", "r²SCAN optical spectrum in VASP, 4 runs (97 to 102 atoms): 500 to 697 s each on 16 vCPUs (AMD EPYC)."]}